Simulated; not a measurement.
{"formula": "Cs3TlMn2I8", "space_group": "P-3m1", "property": "magnetic ground state among collinear orders", "method": {"name": "r²SCAN+U+rVV10 (U = 1.7 eV on Mn)", "program": "dft", "known_error": "On oxides and halides with a U in our tests, it told rightly whether a magnet has a net moment or is an antiferromagnet in 158 of 184, missed measured ordered moments by 0.3 μB on average, and gave an order to 10 of 11 that really have none. Its competing phases and elements may have used any of our builds. Put on one zero, their energies agreed within 0.13 meV per atom in nine of ten, but about one magnetic run in fifty ended in another state."}, "notes": ["The moments are spins alone, and a site's is that within a sphere whose radius is about 0.4 of its atom's shortest bond.", "The values with spin–orbit coupling rest on a further run, with no atom moved and the spins started along c. All the others leave it out.", "In our tests on five chlorides and bromides, the gap in r²SCAN with a U was up to 1.5 eV too narrow.", "With spin–orbit coupling a gap in r²SCAN+U+rVV10 is usually too narrow, so it needn't be nearer the real one than the gap without."], "caution": "Some of these results are doubtful; see the notes after them.", "values": {"magnetic_order": "antiferromagnetic", "kind_of_order_is_decided_in_this_method": true, "net_moment_μB_per_formula_unit": 0.0, "site_moments_μB": {"Mn": [4.46, -4.46]}, "with_spin_orbit": {"sizes_of_spin_moments_μB": {"Mn": 4.46}}, "without_it_on_the_same_k_points": {"sizes_of_spin_moments_μB": {"Mn": 4.46}}, "list_of_orders": [{"order": "spins opposed in 2/3 of the Mn–Mn pairs at 6.31 Å and 1/3 at 8.40 Å", "energy_meV_per_magnetic_atom": -1.5}, {"order": "spins opposed in 1/3 of the Mn–Mn pairs at 6.31 Å and 1/3 at 8.40 Å", "energy_meV_per_magnetic_atom": -1.4}, {"order": "the ground state's order (spins opposed in all of the Mn–Mn pairs at 6.31 Å and all at 8.40 Å)", "energy_meV_per_magnetic_atom": -1.3}, {"order": "spins opposed in none of the Mn–Mn pairs at 6.31 Å and all at 8.40 Å", "energy_meV_per_magnetic_atom": -1.2}, {"order": "parallel spins", "energy_meV_per_magnetic_atom": 0}]}, "structure": {"cell": {"a": 8.48, "c": 10.808}, "sites": [["Cs", "1a", 0, 0, 0], ["Cs", "2d", "1/3", "2/3", 0.4], ["Tl", "1b", 0, 0, 0.5], ["Mn", "2d", "1/3", "2/3", 0.8158], ["I", "2d", "1/3", "2/3", 0.0599], ["I", "6i", 0.1674, 0.8326, 0.7049]], "relaxed_in": "r²SCAN+U+rVV10 (U = 1.7 eV on Mn)", "starting_structure": "a calculated one from the Alexandria database"}, "ground_state": {"method": "r²SCAN+U+rVV10", "program": "dft", "energy_above_hull_meV_per_atom": 65}, "notes_on_the_results": {"notes": ["By their coarse meshes of k-points, the list's energies can be several meV off.", "Spins are opposed in all of the Mn–Mn pairs at 6.31 Å and in all at 8.40 Å. The spins form alternating (001) layers, 4.0 to 6.8 Å apart. With its spins parallel, the net moment is 10.00 μB per formula unit, which counts the spin outside the spheres too.", "This is the lowest state found from eight collinear starts. The list's distances and energies, per Mn, are from rougher runs with fewer k-points, on the structure relaxed from parallel spins. With the full k-points, and relaxed only where that promised a gain, this state lies 1.2 meV per Mn below parallel spins. Relaxing this order promised next to no gain, so its structure is the one to which the parallel start relaxed. The order that is lowest in the list has no final run to set against this one, so the pattern of the opposed spins is in doubt. The list leaves out further states, from −1.1 up."]}}